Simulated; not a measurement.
{"material": "amorphous SiO₂/largely crystalline HfO₂ with an oxide layer of 75% La and 25% Ga", "family": "dipole layers between amorphous silica and largely crystalline hafnia", "design": {"dopant": "La", "codopant": "Ga", "share": 25}, "added_cations_1e14_per_cm2": {"Ga": 1.81, "La": 5.44}, "method": "Learned potentials made this structure. NEP89 quenched the two films, and PET-MAD relaxed them, and then, with every mass set to 25 u, melted the middle of the stack at 5000 K, held it at 3200 K for 4.5 ps, cooled it to 1400 K in 9 ps and then to 100 K, and relaxed it. r²SCAN at 500 eV (PAW, Γ point, dipole correction) then relaxed it for up to 12 steps, towards 0.12 eV/Å. Atoms tagged 0 stayed where the potentials put them, and those tagged 2 moved as one body. The undoped stacks' and crystalline oxides' values were calculated beforehand in the DFT code, with the same PAW files. A threshold shift is the vacuum step of a blank, which is the same stack with a layer of HfO₂, less this stack's.", "check_against_measurements": "This method missed its check: for six elements, differences between mean shifts were 0.32 V off, where 0.25 was allowed and predicting no change gives 0.44. That supports a large change's direction, and not its size. The other quantities are unchecked. No measured shift was compared for Ga.", "limits": "There is no silicon channel, gate metal or fixed charge, and the layer was put at the interface by hand. The potentials have no explicit long-range electrostatics. PET-MAD's energies favour large dipoles more than r²SCAN's do, so it probably exaggerates differences between layers. The slab's free faces can set its gap. The melt's height is fixed by an assumed volume for each oxide, which the added thickness mostly repeats.", "note": "This is one small glass. Its step scatters from glass to glass by 0.6 to 1.2 V, depending on the layer, so only the mean of many is a prediction. A state's shares are as the DFT code divides it among the atoms, and another division would give other shares.", "zero_of_the_shifts": "The blank only adds HfO₂ to HfO₂, which should shift nothing, yet its vacuum step lies 0.26 ± 0.05 V from that of the stack with no layer, for an unknown cause. So the zero of these shifts is unsure by about that much, and those from the blank were mostly more negative than the measured ones.", "threshold_shift_of_all_cells_V": {"mean": -0.557, "standard_error": 0.062, "cells": 128, "mean_from_the_stack_with_no_layer": -0.292}, "r2SCAN": {"vacuum_step_hafnia_less_silica_eV": -1.495, "slab_gap_eV": 4.089, "highest_filled_state_shares": {"Si": 0.01, "O": 0.93, "Hf": 0.02, "La": 0.04, "Ga": 0.01}, "lowest_empty_state_shares": {"Si": 0.0, "O": 0.39, "Hf": 0.61, "La": 0.0, "Ga": 0.0}, "threshold_shift_V": 0.228, "largest_force_left_eV_per_angstrom": 0.038, "dopants": {"Ga": {"effective_coordination_number": 4.34, "oxygen_bond_angstrom": 1.894, "share_of_its_oxygens_on_Si": 0.11, "share_of_its_oxygens_on_Hf": 0.78}, "La": {"effective_coordination_number": 4.94, "oxygen_bond_angstrom": 2.404, "share_of_its_oxygens_on_Si": 0.38, "share_of_its_oxygens_on_Hf": 0.52}}, "Si_O_Si_bridges": 44, "oxygens_on_one_Si": 8, "O_O_bonds": 0}, "structure_from_the_learned_potentials": {"cell_angstrom": [10.5, 10.5, 29.0], "elements": "Si O Si O O O O O O Si O O Si O O O Si O O O Si O O O Si O O O O O Si O Si Si Si Si Si Si O O O O O Si Si O O O Si O O Si O Si Si O O Si O Si O O O O Si O O O O O Si O O O O Hf O O O O Hf O O Hf O Hf Hf O O O O O Hf O Hf O Hf O Hf Hf Hf O Hf O Hf O Hf O Hf O O Hf O O Hf O Hf O O O O O O Hf Hf Hf Hf O O O O Hf O O O O O O O O O Hf O O La O Ga O O La Ga O La La O O La O O O O O La O", "tags": "11010110011110111000000011111010111100011100100100101001100110111001000112222112122212121111211211121212221122211211221112111221122222221111221211111111111111111111", "positions_angstrom": [[7.641, 6.568, 11.74], [9.3, 3.349, 13.913], [9.562, 9.841, 6.373], [9.464, 8.325, 14.133], [8.583, 8.67, 5.765], [8.659, 5.58, 12.515], [0.945, 1.776, 12.096], [3.155, 3.699, 7.929], [9.185, 4.072, 5.669], [3.165, 5.123, 11.416], [1.88, 7.895, 9.715], [1.351, 10.186, 9.791], [8.171, 8.29, 9.37], [2.905, 9.26, 7.661], [3.388, 0.929, 12.011], [6.056, 3.459, 9.95], [2.653, 9.298, 9.264], [1.441, 1.63, 7.364], [7.373, 2.01, 5.848], [2.531, 6.176, 7.378], [7.741, 3.559, 6.3], [5.068, 5.57, 7.658], [2.299, 7.861, 5.438], [6.284, 1.317, 8.12], [2.147, 1.198, 13.036], [1.191, 2.844, 9.617], [9.724, 8.678, 9.221], [6.282, 5.735, 11.466], [5.868, 0.369, 11.68], [8.574, 0.166, 7.39], [7.362, 0.226, 11.028], [7.752, 3.458, 7.955], [4.336, 10.179, 11.623], [6.995, 2.474, 9.056], [5.956, 4.15, 11.418], [8.754, 3.95, 12.54], [7.122, 0.737, 6.863], [2.515, 6.272, 5.761], [0.587, 4.054, 7.384], [4.413, 4.088, 11.94], [7.128, 3.436, 12.384], [3.478, 5.448, 9.84], [2.121, 0.061, 5.46], [1.067, 1.28, 5.795], [8.278, 9.101, 13.359], [4.037, 5.784, 5.284], [10.129, 0.573, 5.461], [0.179, 8.464, 11.699], [3.575, 5.255, 8.213], [0.416, 9.106, 6.885], [9.721, 3.54, 11.295], [7.108, 8.424, 6.464], [7.356, 7.895, 12.651], [5.492, 5.781, 6.098], [1.964, 9.177, 6.335], [7.321, 9.46, 10.063], [3.998, 9.695, 10.081], [1.657, 3.068, 8.1], [7.347, 8.009, 8.024], [0.785, 3.071, 11.155], [8.177, 6.968, 10.29], [6.373, 9.893, 6.305], [3.016, 6.264, 12.522], [1.815, 4.227, 11.656], [0.539, 8.78, 10.18], [0.985, 2.749, 5.086], [1.237, 5.369, 5.213], [7.786, 1.569, 10.196], [6.233, 7.219, 5.832], [6.572, 4.59, 5.772], [0.334, 4.105, 5.783], [8.392, 10.365, 12.271], [3.886, 8.659, 16.264], [2.377, 8.255, 22.093], [0.614, 3.321, 23.909], [4.126, 7.141, 22.38], [5.872, 5.734, 21.894], [0.604, 1.675, 20.211], [4.126, 1.651, 20.248], [7.63, 0.514, 23.845], [5.844, 0.102, 19.816], [4.122, 3.325, 23.907], [0.621, 0.512, 23.851], [4.12, 1.89, 22.382], [7.325, 2.799, 16.32], [0.626, 7.138, 22.387], [9.572, 5.646, 19.62], [7.618, 3.324, 23.904], [0.894, 4.458, 19.462], [9.025, 3.901, 18.779], [0.685, 9.654, 19.935], [0.5, 3.37, 16.504], [9.369, 4.474, 23.482], [9.393, 1.36, 18.171], [5.665, 5.65, 19.732], [2.365, 0.478, 21.897], [9.356, 0.079, 19.807], [9.963, 6.569, 17.937], [7.625, 2.478, 18.267], [2.368, 4.473, 23.482], [2.368, 0.396, 19.755], [5.87, 3.006, 22.087], [0.748, 8.298, 18.313], [4.119, 5.765, 23.848], [0.616, 1.888, 22.38], [4.133, 8.573, 23.908], [9.37, 7.341, 16.032], [0.616, 6.933, 20.252], [5.871, 4.475, 23.476], [7.626, 8.574, 23.906], [5.877, 8.258, 22.085], [4.085, 8.276, 18.21], [3.894, 4.433, 19.625], [9.369, 5.734, 21.901], [2.382, 5.768, 19.822], [5.291, 6.536, 18.029], [9.379, 9.726, 23.478], [9.38, 8.256, 22.093], [4.127, 6.938, 20.293], [2.4, 6.989, 18.262], [7.606, 9.516, 20.14], [0.631, 8.571, 23.914], [2.575, 2.272, 14.184], [4.321, 2.858, 18.42], [0.4, 2.807, 18.378], [7.622, 1.89, 22.376], [5.879, 9.723, 23.477], [7.631, 6.611, 19.833], [2.333, 9.692, 18.046], [5.874, 0.481, 21.894], [7.617, 5.766, 23.854], [7.626, 7.141, 22.381], [4.123, 0.514, 23.85], [2.367, 3.002, 22.097], [9.375, 0.481, 21.89], [2.363, 5.73, 21.898], [5.947, 9.135, 18.321], [6.25, 3.989, 18.72], [4.251, 3.61, 16.604], [4.031, 9.628, 19.869], [0.62, 5.763, 23.859], [2.378, 9.723, 23.482], [7.608, 1.58, 20.189], [9.368, 3.008, 22.088], [6.672, 1.491, 14.534], [5.784, 1.405, 18.214], [10.231, 4.375, 15.181], [7.554, 7.539, 16.79], [0.615, 8.344, 16.301], [3.11, 4.557, 14.66], [7.576, 8.263, 18.575], [9.283, 9.046, 18.343], [6.494, 5.196, 16.355], [2.844, 0.394, 15.936], [8.822, 5.498, 15.588], [1.014, 5.639, 14.664], [1.413, 7.902, 13.485], [5.06, 5.941, 14.856], [7.327, 9.741, 14.5], [1.772, 10.332, 13.855], [4.182, 8.986, 12.677], [2.401, 1.912, 18.218], [5.326, 8.352, 14.569], [4.89, 0.464, 15.049]]}, "structure_after_r2SCAN": {"cell_angstrom": [10.5, 10.5, 29.0], "elements": "Si O Si O O O O O O Si O O Si O O O Si O O O Si O O O Si O O O O O Si O Si Si Si Si Si Si O O O O O Si Si O O O Si O O Si O Si Si O O Si O Si O O O O Si O O O O O Si O O O O Hf O O O O Hf O O Hf O Hf Hf O O O O O Hf O Hf O Hf O Hf Hf Hf O Hf O Hf O Hf O Hf O O Hf O O Hf O Hf O O O O O O Hf Hf Hf Hf O O O O Hf O O O O O O O O O Hf O O La O Ga O O La Ga O La La O O La O O O O O La O", "tags": "11010110011110111000000011111010111100011100100100101001100110111001000112222112122212121111211211121212221122211211221112111221122222221111221211111111111111111111", "positions_angstrom": [[7.565, 6.689, 11.693], [9.226, 3.49, 13.825], [9.562, 9.841, 6.373], [9.447, 8.435, 13.972], [8.583, 8.67, 5.765], [8.566, 5.701, 12.483], [0.865, 1.926, 12.072], [3.155, 3.699, 7.929], [9.185, 4.072, 5.669], [3.108, 5.239, 11.375], [1.844, 7.974, 9.713], [1.362, 10.282, 9.72], [8.166, 8.384, 9.346], [2.905, 9.26, 7.661], [3.331, 1.082, 11.87], [5.966, 3.507, 9.886], [2.648, 9.35, 9.252], [1.441, 1.63, 7.364], [7.373, 2.01, 5.848], [2.531, 6.176, 7.378], [7.741, 3.559, 6.3], [5.068, 5.57, 7.658], [2.299, 7.861, 5.438], [6.284, 1.317, 8.12], [2.134, 1.393, 12.937], [1.168, 2.879, 9.605], [9.707, 8.804, 9.194], [6.233, 5.841, 11.332], [5.835, 0.449, 11.637], [8.574, 0.166, 7.39], [7.317, 0.306, 10.959], [7.752, 3.458, 7.955], [4.286, 10.306, 11.578], [6.947, 2.517, 9.033], [5.884, 4.259, 11.328], [8.688, 4.081, 12.445], [7.122, 0.737, 6.863], [2.515, 6.272, 5.761], [0.587, 4.054, 7.384], [4.362, 4.21, 11.898], [7.071, 3.558, 12.291], [3.459, 5.525, 9.81], [2.121, 0.061, 5.46], [1.067, 1.28, 5.795], [8.256, 9.222, 13.244], [4.037, 5.784, 5.284], [10.129, 0.573, 5.461], [0.182, 8.668, 11.671], [3.575, 5.255, 8.213], [0.416, 9.106, 6.885], [9.659, 3.69, 11.202], [7.108, 8.424, 6.464], [7.271, 8.026, 12.591], [5.492, 5.781, 6.098], [1.964, 9.177, 6.335], [7.267, 9.555, 9.978], [3.995, 9.758, 10.052], [1.657, 3.068, 8.1], [7.347, 8.009, 8.024], [0.72, 3.201, 11.106], [8.208, 7.088, 10.293], [6.373, 9.893, 6.305], [2.95, 6.393, 12.46], [1.746, 4.361, 11.594], [0.525, 8.906, 10.147], [0.985, 2.749, 5.086], [1.237, 5.369, 5.213], [7.756, 1.668, 10.183], [6.233, 7.219, 5.832], [6.572, 4.59, 5.772], [0.334, 4.105, 5.783], [8.388, 10.462, 12.154], [3.74, 8.971, 16.116], [2.228, 8.623, 21.909], [0.464, 3.69, 23.724], [3.976, 7.51, 22.195], [5.722, 6.103, 21.71], [0.461, 2.03, 20.039], [3.982, 2.005, 20.086], [7.481, 0.883, 23.66], [5.709, 0.434, 19.644], [3.972, 3.694, 23.722], [0.471, 0.881, 23.666], [3.97, 2.259, 22.197], [7.212, 3.098, 16.173], [0.476, 7.507, 22.202], [9.431, 5.976, 19.46], [7.468, 3.693, 23.72], [0.75, 4.804, 19.284], [8.888, 4.242, 18.599], [0.533, 10.01, 19.76], [0.436, 3.64, 16.339], [9.219, 4.842, 23.297], [9.252, 1.695, 18.006], [5.515, 6.005, 19.547], [2.215, 0.846, 21.712], [9.206, 0.414, 19.63], [9.83, 6.887, 17.79], [7.49, 2.814, 18.117], [2.218, 4.842, 23.297], [2.22, 0.743, 19.579], [5.72, 3.374, 21.902], [0.608, 8.637, 18.137], [3.969, 6.134, 23.663], [0.466, 2.256, 22.195], [3.983, 8.942, 23.724], [9.267, 7.567, 15.878], [0.471, 7.287, 20.078], [5.721, 4.844, 23.291], [7.476, 8.942, 23.722], [5.727, 8.626, 21.9], [3.928, 8.606, 18.069], [3.75, 4.798, 19.444], [9.219, 6.102, 21.716], [2.228, 6.111, 19.649], [5.151, 6.872, 17.851], [9.229, 10.095, 23.293], [9.23, 8.624, 21.908], [3.975, 7.304, 20.107], [2.253, 7.317, 18.091], [7.461, 9.851, 19.956], [0.481, 8.939, 23.729], [2.599, 2.503, 14.032], [4.192, 3.198, 18.29], [0.261, 3.142, 18.218], [7.472, 2.258, 22.191], [5.729, 10.092, 23.292], [7.489, 6.958, 19.638], [2.198, 10.021, 17.891], [5.724, 0.85, 21.71], [7.467, 6.135, 23.669], [7.476, 7.51, 22.196], [3.973, 0.883, 23.665], [2.218, 3.37, 21.912], [9.225, 0.849, 21.705], [2.213, 6.098, 21.714], [5.804, 9.465, 18.135], [6.115, 4.327, 18.569], [4.128, 3.868, 16.452], [3.894, 9.983, 19.704], [0.47, 6.131, 23.674], [2.228, 10.092, 23.297], [7.462, 1.923, 20.024], [9.218, 3.377, 21.903], [6.789, 1.695, 14.393], [5.641, 1.736, 18.06], [10.122, 4.624, 15.037], [7.43, 7.825, 16.587], [0.49, 8.612, 16.145], [3.006, 4.804, 14.546], [7.434, 8.594, 18.357], [9.138, 9.382, 18.161], [6.371, 5.463, 16.208], [2.903, 0.764, 15.817], [8.705, 5.718, 15.463], [0.894, 5.906, 14.564], [1.427, 8.14, 13.469], [4.951, 6.216, 14.727], [7.385, 9.912, 14.413], [1.782, 10.571, 13.824], [4.074, 9.154, 12.665], [2.275, 2.249, 18.067], [5.319, 8.636, 14.553], [4.972, 0.707, 14.897]]}, "run_times": ["melt and quench of 2 cells with the learned potential PET-MAD, 64 runs (164 atoms): 2,234 to 7,259 s each on 4 vCPUs (AMD EPYC, Intel Xeon).", "r²SCAN relaxation, 128 runs (164 atoms): 120 to 1,363 s each on 16 vCPUs (AMD EPYC, Intel Xeon).", "HSE06 single point, 4 runs (164 atoms): 431 to 812 s each on 16 vCPUs (AMD EPYC, Intel Xeon)."]}